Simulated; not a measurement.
{"formula": "La2RhPt3Al4", "space_group": "P-4m2", "property": "plasma frequency and Fermi velocity", "method": {"name": "r²SCAN", "program": "The DFT code and BoltzTraP2 26.3.1", "known_error": "In our tests on 28 metals, its plasma frequencies missed the measured ones by 13% in the median and were mostly too high, most of all in the magnets Fe and FeSn, at 1.7 and 2.6 times the measured."}, "notes": ["BoltzTraP2 interpolated the bands from 276 irreducible k-points. The sums over the Fermi surface are at 300 K, without spin–orbit coupling. The plasma frequency is Drude's, unscreened. All electrons are taken to have one mean free path λ, which isn't calculated. Correlations that make electrons heavier are left out."], "structure": {"cell": {"a": 4.31, "c": 10.357}, "sites": [["La", "2g", 0, 0.5, 0.2482], ["Rh", "1a", 0, 0, 0], ["Pt", "1b", 0.5, 0.5, 0], ["Pt", "2g", 0, 0.5, 0.6332], ["Al", "1c", 0.5, 0.5, 0.5], ["Al", "1d", 0, 0, 0.5], ["Al", "2g", 0, 0.5, 0.8777]], "relaxed_in": "r²SCAN", "starting_structure": "a calculated one from the Alexandria database"}, "values": {"plasma_frequency_eV": 3.76, "rms_fermi_velocity_1e5_m_per_s": 4.12, "resistivity_times_mean_free_path_1e-16_ohm_m2": 15.5, "lowest_plasma_frequency_eV": 2.72, "highest_plasma_frequency_eV": 4.19, "resistivity_times_mean_free_path_along_best_axis_1e-16_ohm_m2": 12.5, "resistivity_times_mean_free_path_along_worst_axis_1e-16_ohm_m2": 30.0}, "ground_state": {"method": "r²SCAN", "program": "dft", "energy_above_hull_meV_per_atom": 25, "magnetic_order": "none"}, "notes_on_the_results": {"notes": ["The plasma frequency is 4.19 eV in the ab plane and 2.72 along c, with a root mean square of 3.76. On their own k-mesh, these sums have 0.61 states per eV and atom at the Fermi level.", "The resistivity times λ is 12.5 × 10⁻¹⁶ Ω m² in the ab plane and 30.0 along c, with a harmonic mean of 15.5."]}, "run_times": {"this_property": ["r²SCAN single point with band energies (10 atoms, 256 k-points, bands at 50 k-points): 21 s on 4 vCPUs (AMD EPYC).", "r²SCAN single point with band energies, 4 runs (10 atoms, 256 k-points): from 14 s (bands at 126 k-points) to 22 s (bands at 320 k-points) on 16 vCPUs (AMD EPYC), summing to 70 s.", "BoltzTraP2, band interpolation and Boltzmann transport, 3 runs (10 atoms, 10 bands): from 4 s (50 irreducible k-points) to 5 s (276 irreducible k-points) on 4 vCPUs (AMD EPYC), summing to 14 s.", "Together these used 21 vCPU-minutes."]}}